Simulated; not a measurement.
{"formula": "MnFe2Sb2(PO4)6", "space_group": "R-3", "property": "Mössbauer parameters", "of": {"nucleus": "121Sb"}, "method": {"name": "r²SCAN", "program": "dft", "known_error": "In our tests its isomer shifts missed 16 measured ones by 0.5 mm/s on average, and its quadrupole couplings missed 83 measured ones of various elements, three of them Sb's, by 10% in the median."}, "notes": ["Those differ slightly, which adds to the error of any difference between the runs, and can by itself fail a check.", "The parameters are for atoms at rest. Velocities are for the γ ray of 37.13 keV. They are calculated without the U, on the structure and in the magnetic order that r²SCAN+U gave. The coupling is eQVzz, for the ground level's tabulated quadrupole moment Q of −543 mb (Stone, IAEA, INDC(NDS)-0833, 2021).", "The hyperfine field rests on the calculated magnetic order, leaves out its orbital and dipolar parts, and isn't given as a value. At Sb in Pd₂MnSb it was 15% too large (Phys. Rev. C 13, OSTI 7362589).", "The isomer shift is against InSb, from the density at the nucleus by a straight line that is fitted to the measured shifts of 16 sites. In our tests that line put InSb itself at +0.47 mm/s, and not at zero. How well it ranks similar crystals hasn't been tested.", "Spin–orbit coupling is left out, which can move the gradients at and beside Sb. In our tests it moved some heavy elements' by next to nothing, and Bi's in Bi₂Se₃ by over half.", "The gradients are those of the magnetic state, whose order, uneven filling of the orbitals or slight distortion can give a site a gradient or an asymmetry that the structure's symmetry forbids.", "The remaining notes are on the crystal's structure and ground state.", "In our tests on oxides, the gap in r²SCAN with a U missed measured ones by 0.5 eV on average, and was about as often too wide as too narrow.", "r²SCAN+U can choose the wrong magnetic order, or give one to a crystal that really has none."], "structure": {"cell": {"a": 8.367, "c": 21.799}, "sites": [["Mn", "3a", 0, 0, 0], ["Fe", "6c", 0, 0, 0.1461], ["Sb", "6c", 0, 0, 0.3545], ["P", "18f", 0.0067, 0.2943, 0.7492], ["O", "18f", 0.0016, 0.2002, 0.8084], ["O", "18f", 0.026, 0.191, 0.0804], ["O", "18f", 0.0744, 0.2206, 0.6953], ["O", "18f", 0.0799, 0.2194, 0.405]], "relaxed_in": "r²SCAN+U (U = 1.7 eV on Mn and 2.5 eV on Fe)", "starting_structure": "a calculated one from the Materials Project"}, "values": {"sites": {"Sb": {"isomer_shift_mm_per_s": 9.75, "quadrupole_coupling_mm_per_s": -0.76, "Vzz_1e21_V_per_m2": 1.73, "asymmetry": 0, "Vzz_axis": "along c", "contact_hyperfine_field_T": null}}}, "ground_state": {"method": "r²SCAN+U", "program": "dft", "energy_above_hull_meV_per_atom": 0, "magnetic_order": "ferrimagnetic"}, "notes_on_the_results": {"notes": ["At Sb the calculation gives a contact hyperfine field of +3.4 T, counted as positive along the crystal's net spin moment.", "By Löwdin's projections, Sb's valence shell holds 0.91 s and 1.66 p electrons, of which the p orbital along the axis of Vzz holds 0.55 electrons, and the two across it 0.55 each on average. These counts move charge from anions to cations, so they compare only between sites with like neighbours, and to about 0.03 electron. In our tests an imbalance of under 0.2 electron followed the gradient poorly. In a few test crystals an s electron was worth about −19 mm/s of shift, and a p electron +1."]}, "run_times": {"this_property": ["r²SCAN single point, 2 runs (35 atoms, spin-polarised): 9 s (3×3×3 k-mesh) and 17 s (98 k-points) on 16 vCPUs (AMD EPYC).", "r²SCAN single point with electric field gradients (35 atoms, 98 k-points, spin-polarised): 39 s on 16 vCPUs (AMD EPYC).", "r²SCAN single point (35 atoms, 98 k-points, spin-polarised): 40 s on 16 vCPUs (AMD EPYC).", "Together these used 28 vCPU-minutes."]}}